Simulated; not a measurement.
{"formula": "BaMn2Se3", "space_group": "Cmcm", "property": "band gap and magnetic moments under pressure", "method": {"name": "r²SCAN+rVV10, from cells of slightly less and more volume with the shape and atoms relaxed, at 0 K", "program": "dft", "known_error": "In our tests of r²SCAN on nine mostly stiff crystals without moments, the gap's dE/d ln V was on average 1.0 eV from the measured one and its dE/dP 7 meV per GPa, though a soft crystal's error per GPa can be many times that, and those tests say nothing of a magnet's slopes."}, "notes": ["The remaining notes are on the crystal's structure and ground state.", "Without a U, the gap in r²SCAN+rVV10 of a compound with moments on an open d shell can be several times too narrow.", "r²SCAN+rVV10 can choose the wrong magnetic order, or give one to a crystal that really has none."], "structure": {"cell": {"a": 4.179, "b": 14.121, "c": 10.056}, "sites": [["Ba", "4c", 0, 0.2489, 0.25], ["Mn", "4a", 0, 0, 0], ["Mn", "4c", 0, 0.5276, 0.25], ["Se", "4c", 0, 0.9291, 0.25], ["Se", "8f", 0, 0.3706, 0.5515]], "relaxed_in": "r²SCAN+rVV10", "starting_structure": "a calculated one from the Open Quantum Materials Database"}, "values": {"gap_slope_with_pressure_meV_per_GPa": -71.4, "gap_slope_with_log_volume_eV": 3.4, "least_direct_gap_slope_with_log_volume_eV": 3.79, "log_moment_slope_with_log_volume": 0.17, "hydrostatic_bulk_modulus_GPa": 47.6}, "ground_state": {"method": "r²SCAN+rVV10", "program": "dft", "energy_above_hull_meV_per_atom": 26, "band_gap_eV": 1.31, "magnetic_order": "antiferromagnetic"}, "notes_on_the_results": {"notes": ["With 2% less and more volume (steps of 0.02 in ln V), and the shape and atoms relaxed, in the same magnetic order, the pressure changes by +1.00 and −0.91 GPa, which is a bulk modulus of 47.6 GPa. Each 1% of volume changes a by 0.26%, b by 0.38% and c by 0.37%.", "The r²SCAN+rVV10 gap changes by −70 meV when squeezed and by +67 meV when stretched, so dE/d ln V is 3.40 eV and dE/dP is −71.4 meV per GPa.", "The least direct gap changes by −77 meV when squeezed and by +74 meV when stretched, so its dE/d ln V is 3.79 eV and its dE/dP is −79.6 meV per GPa.", "The integral of the spin density's size, which is 1.57 μB per atom, changes by −0.35% when squeezed and by +0.33% when stretched, so d ln m/d ln V is 0.17."]}, "run_times": {"this_property": ["r²SCAN+rVV10 relaxation in a fixed cell, 6 runs (24 atoms, 72 k-points, spin-polarised): from 31 s (3 steps) to 48 s (4 steps) on 16 vCPUs (AMD EPYC), summing to 4.0 min.", "r²SCAN+rVV10 single point with band energies, 3 runs (24 atoms, 72 k-points, bands at 51 k-points, spin-polarised): 52 to 55 s each on 16 vCPUs (AMD EPYC), summing to 2.7 min.", "Together these used 1.8 vCPU-hours."]}}